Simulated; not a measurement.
{"formula": "ZnAl3", "space_group": "Cmmm", "property": "orbital make-up of the electronic states", "method": {"name": "r²SCAN, with Löwdin's projections of the states", "program": "our DFT code", "known_error": "In our tests on 61 crystals, our DFT code and VASP agreed within 0.05 eV on a centre and 1 point on a share nine times in ten, but another choice of orbitals often changes a share by 10 to 60% of itself, and typically moves a centre by 0.1 eV, or by 0.3 for an early metal's d and 0.7 for a metal's p."}, "notes": ["Our DFT code projects the states on free atoms' orbitals, made orthogonal by Löwdin's method, and our own script averages over energy, so counts and shares are approximate.", "A shell's centre is the mean energy of the middle 80% of its filled states, over all its element's atoms, and its marks are the means around their 10% and 90% points. Its count includes its share of the bonds, so a formally empty shell has one too.", "In our tests against measurement (in arXiv:1505.05245 and arXiv:2007.11150), r²SCAN put the d states of Zn and Cd 1.6 to 3.2 eV too high.", "Energies are from the Fermi level, and states are counted down to −17 eV. A shell may have gaps between its marks, so its centre is a mean and needn't be a level. Weight in a distant band can pull a mark far out, and the centre too.", "Densities of states are of both spins, and are converged to about 5%, except beside narrow peaks and in dips. Those at the Fermi level are averaged over about 0.1 eV, so beside a steep edge they take in its tail."], "caution": "Some of these results are doubtful; see the notes after them.", "values": {"filled_shells": {"Zn 3d": {"electrons_per_atom": 9.9, "centre_eV": -7.92, "lower_mark_eV": -8.3, "upper_mark_eV": -7.5}, "Al 3p": {"electrons_per_atom": 2.3, "centre_eV": -4.54, "lower_mark_eV": -9.0, "upper_mark_eV": -0.9}}, "states_at_the_fermi_level_per_eV_per_atom": 0.32, "mean_states_per_eV_per_atom_in_ranges_from_the_fermi_level": {"−1.5 to 0 eV": 0.33, "−0.3 to 0 eV": 0.35, "0 to 0.3 eV": 0.29, "0 to 1.5 eV": 0.35}, "shares_at_the_fermi_level_percent": {"Al 3p": 54, "Zn 3d": 1, "the rest": 45}, "states_at_the_fermi_level_per_eV_per_atom_of_its_element": {"Zn 3d": 0.015, "Al 3p": 0.23}}, "structure": {"cell": {"a": 5.604, "b": 7.879, "c": 2.832}, "sites": [["Zn", "2a", 0, 0, 0], ["Al", "2b", 0.5, 0, 0], ["Al", "4f", 0.25, 0.25, 0.5]], "relaxed_in": "r²SCAN", "starting_structure": "a calculated one from the Alexandria database"}, "ground_state": {"method": "r²SCAN", "program": "our DFT code", "energy_above_hull_meV_per_atom": 29, "magnetic_order": "none"}, "notes_on_the_results": {"notes": ["Within 1.5 eV of the Fermi level the density of states, per eV and atom and averaged over about 0.1 eV, is highest (0.39) at +0.85 eV. Within 1.5 eV of the Fermi level it is lowest (0.28) at +0.30 eV.", "The rest of the states lies in shells that aren't named, such as most elements' outer s, or in no orbital, as between the atoms. At the Fermi level it is so large that the named shells are a poor description. Most metals' empty p shells aren't projected on, so their neighbours' counts and shares take in part of that weight.", "The remaining notes are on the crystal's structure and ground state.", "Another structure of this formula, one from Alexandria in space group R-3m, lies 10 meV per atom below the crystal."]}, "run_times": {"this_property": ["Our DFT code, r²SCAN single point with density of states (4 atoms, 832 k-points, 5,175-point k-mesh for the density of states): 17 s on 4 vCPUs (Intel Xeon)."]}}